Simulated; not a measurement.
{"formula": "SrCa2Ga6", "space_group": "P6/mmm", "property": "electric field gradients and quadrupole couplings", "method": {"name": "r²SCAN", "program": "dft", "known_error": "In our tests on 74 crystals, 83 quadrupole couplings of various elements lay typically 10% from the measured ones, and within 25% four times in five, though small ones can be far off."}, "notes": ["The gradients are for atoms at rest. Vzz is the tensor's principal value of largest size. A coupling is the size of eQVzz/h, for the isotope's tabulated quadrupole moment Q (Stone, IAEA, INDC(NDS)-0833, 2021)."], "caution": "Some of these results are doubtful; see the notes after them.", "structure": {"cell": {"a": 7.382, "c": 4.554}, "sites": [["Sr", "1a", 0, 0, 0], ["Ca", "2c", "1/3", "2/3", 0], ["Ga", "6k", 0.3355, 0, 0.5]], "relaxed_in": "r²SCAN", "starting_structure": "a calculated one from the Alexandria database"}, "values": {"sites": {"Sr": {"Vzz_1e21_V_per_m2": -0.63, "asymmetry": 0.0, "isotope": "87Sr", "quadrupole_coupling_size_MHz": 4.68, "highest_NQR_line_MHz": 0.78}, "Ca": {"Vzz_1e21_V_per_m2": -0.01}, "Ga": {"Vzz_1e21_V_per_m2": 4.74, "asymmetry": 0.37, "Vzz_axis": "along c", "isotope": "69Ga", "quadrupole_coupling_size_MHz": 19.6, "highest_NQR_line_MHz": 10.0}}}, "ground_state": {"method": "r²SCAN", "program": "dft", "energy_above_hull_meV_per_atom": 20, "magnetic_order": "none"}, "notes_on_the_results": {"notes": ["By Löwdin's projections, Ga's p orbital along the axis of Vzz holds 0.83 electrons, and the two across it 0.78 each on average. These counts move charge from anions to cations, so they compare only between sites with like neighbours, and to about 0.03 electron. In our tests an imbalance of under 0.2 electron followed the gradient poorly.", "At Sr and Ca, a coarser mesh of k-points may change the gradient by up to a quarter, or by 0.04 × 10²¹ V/m² where it is small.", "At Ca the asymmetry comes out as 0.00, and 43Ca's coupling and highest NQR line as 0.014 and 0.003 MHz. Only Vzz is given as a value, and it shows only that the gradient is near zero, since in a metal so small a one may be mostly the k-mesh's noise."]}, "run_times": {"this_property": ["r²SCAN single point with electric field gradients (9 atoms, 2,178 k-points): 15 s on 16 vCPUs (AMD EPYC).", "r²SCAN single point with electric field gradients (9 atoms, 1,134 k-points): 24 s on 4 vCPUs (AMD EPYC).", "r²SCAN single point (9 atoms, 539 k-points): 23 s on 4 vCPUs (AMD EPYC).", "Together these used 7.1 vCPU-minutes."]}}